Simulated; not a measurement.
{"series": "infrared bands: addition to dangling bonds, as the site changes (reaction: SiH₂(g) → SiH₂*; crystal: Si; face: (001)-2×1; cover of the other sites: none; site's atoms: Ge and Ge)", "what_changes": "the site", "about": "These values are gathered from the members' own records, and the series may have further members that aren't given here. A pair of members is compared in the methods that have both. The methods disagree on it if two put it in opposite orders, each by more than any stated margin, and it's otherwise too close to tell if one is within that margin. Signs are counted likewise. A percentage is null where the mean size is within the margin. Agreement between methods doesn't show that they're right.", "quantities": [{"quantity": "the harmonic wavenumber of the mean M–H stretch of MH₂, after the step, in cm⁻¹", "methods_and_checks": ["Plane-wave PAW DFT on slabs in VASP 6.6.1, with each method's force constants at its own minimum, for the atoms around the named group alone. In the quantity's name, M stands for an added group's central atom, A for one of the face's own atoms other than C, N, O or a chalcogen, and Hal for a halogen. A mean is over r²SCAN+rVV10's modes of that motion, by our code's assignment, whatever their phase or intensity, so neither it nor a highest mode need be where a member's band peaks. The other methods' modes are matched to those. Anharmonicity, which these values lack, lowers a stretch of H by about 4%, or more if it's hydrogen-bonded. Against 31 measured bands of groups on semiconductors, r²SCAN+rVV10's wavenumbers (with anharmonicity for stretches of H, and otherwise harmonic) are a median 0.6% off, or 12 cm⁻¹, with 12 too high. 30 are within 6%, and the worst is 7% off. Of 23 differences of 20 cm⁻¹ or more between like bands, 23 have the right sign, and their median error is 30%. That passed our marks, which were a median of 2.5%, nine in ten within 6%, four signs in five, and differences to 50%."], "members": [{"member": "at neighbouring atoms of two dimers in one row (bare Ge and bare Ge)", "note": "Here it's the mean Si–H stretch of SiH₂ on two Ge.", "r²SCAN+rVV10": 2167.0, "rev-vdW-DF2": 2089.0, "PBEsol": 2092.0}, {"member": "at the two atoms of one dimer (bare Ge and bare Ge)", "note": "Here it's the mean Si–H stretch of SiH₂ on two Ge.", "r²SCAN+rVV10": 2221.0, "PBEsol": 2142.0}], "agreement": {"margin": 10.0, "all methods": {"on_each_member's_sign": {"agree": 2, "disagree": 0}, "on_each_pair's_order": {"agree": 1, "disagree": 0}}, "PBEsol against r²SCAN+rVV10": {"on_each_member's_sign": {"agree": 2, "disagree": 0}, "on_each_pair's_order": {"agree": 1, "disagree": 0}, "mean_difference": -77.0, "mean_absolute_difference_as_percent_of_the_mean_size": 3.5, "mean_absolute_difference_in_changes_between_members_as_percent_of_their_mean_size": 7.4}}}, {"quantity": "the harmonic wavenumber of the mean scissor of MH₂, after the step, in cm⁻¹", "methods_and_checks": ["Plane-wave PAW DFT on slabs in VASP 6.6.1, with each method's force constants at its own minimum, for the atoms around the named group alone. In the quantity's name, M stands for an added group's central atom, A for one of the face's own atoms other than C, N, O or a chalcogen, and Hal for a halogen. A mean is over r²SCAN+rVV10's modes of that motion, by our code's assignment, whatever their phase or intensity, so neither it nor a highest mode need be where a member's band peaks. The other methods' modes are matched to those. Anharmonicity, which these values lack, lowers a stretch of H by about 4%, or more if it's hydrogen-bonded. Against 31 measured bands of groups on semiconductors, r²SCAN+rVV10's wavenumbers (with anharmonicity for stretches of H, and otherwise harmonic) are a median 0.6% off, or 12 cm⁻¹, with 12 too high. 30 are within 6%, and the worst is 7% off. Of 23 differences of 20 cm⁻¹ or more between like bands, 23 have the right sign, and their median error is 30%. That passed our marks, which were a median of 2.5%, nine in ten within 6%, four signs in five, and differences to 50%."], "members": [{"member": "at neighbouring atoms of two dimers in one row (bare Ge and bare Ge)", "note": "Here it's the mean scissor of SiH₂ on two Ge.", "r²SCAN+rVV10": 908.0, "rev-vdW-DF2": 876.0, "PBEsol": 856.0}, {"member": "at the two atoms of one dimer (bare Ge and bare Ge)", "note": "Here it's the mean scissor of SiH₂ on two Ge.", "r²SCAN+rVV10": 882.0, "PBEsol": 830.0}], "agreement": {"margin": 10.0, "all methods": {"on_each_member's_sign": {"agree": 2, "disagree": 0}, "on_each_pair's_order": {"agree": 1, "disagree": 0}}, "PBEsol against r²SCAN+rVV10": {"on_each_member's_sign": {"agree": 2, "disagree": 0}, "on_each_pair's_order": {"agree": 1, "disagree": 0}, "mean_difference": -52.0, "mean_absolute_difference_as_percent_of_the_mean_size": 5.8, "mean_absolute_difference_in_changes_between_members_as_percent_of_their_mean_size": 0.0}}}]}